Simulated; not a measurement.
{"series": "A molecule breaks one of a surface atom's bonds (the etchant: HF; the proton's relay: H₂O; the surface: amorphous SiO₂ with 4.1 OH per nm²; the site: 2; the atom's end groups at first: F₂; the kind of bond: one to the solid; the earlier steps' gas: HF)", "what_changes": "the number of earlier steps on that atom", "about": "These values are gathered from the members' own records, and the series may have further members that aren't given here. A pair of members is compared in the methods that have both. The methods disagree on it if two put it in opposite orders, each by more than any stated margin, and it's otherwise too close to tell if one is within that margin. Signs are counted likewise. A percentage is null where the mean size is within the margin. Agreement between methods doesn't show that they're right.", "quantities": [{"quantity": "the barrier from the lowest earlier minimum on the surface to the saddle, in eV", "methods_and_checks": ["Plane-wave PAW DFT on slabs in the DFT code, with no zero-point terms. A learned potential proposed the structures, r²SCAN+rVV10 converged them, and any other method is a single point on those. Where 17 saddles from the same search were set against experiments, mostly for small molecules on silicon and metals, r²SCAN+rVV10's energy from the gas was off by 0.38 eV on average (70% of their mean size), and too low in 16. Against seven measured activation energies of eliminations from silanes, halodisilanes and germanes in the gas, r²SCAN+rVV10 with zero-point terms was off by 0.18 eV on average (8%), and missed our mark on the changes between like reactions (0.28 eV off, or about 100% of their mean size). On those molecules ωB97M-V (7%) and CCSD(T) (5%) met our marks. The highest step of one atom's removal didn't predict the measured activation energies of eight whole etches of Si and SiO₂, and missed our mark. Three of those, all by halogens or their atoms, had a stage for which no path to a stable product was found, and the other five were off by 0.8 eV on average (about 80%). RPBE has no dispersion term, so can put a state that dispersion binds, as it does a large adsorbed molecule, far too high. The methods' agreement is therefore also counted without it. A value “on a cluster” is a hybrid's on the slab, corrected to the named method on a cluster that is cut from it, and so isn't independent of that hybrid's."], "members": [{"member": "0, (*O)₂SiF₂, bond to *O (a back bond)", "note": "Its own record lists a doubt.", "r²SCAN+rVV10": 0.62, "CCSD(T) on a cluster": 0.81, "HSE06-D3(BJ)": 0.77, "rev-vdW-DF2": 0.74, "RPBE": 1.04, "ωB97M-V": 0.71}, {"member": "1, (*O)SiF₃, bond to *O (a back bond)", "note": "Its own record lists a doubt.", "r²SCAN+rVV10": 0.34, "CCSD(T) on a cluster": 0.53, "HSE06-D3(BJ)": 0.52, "rev-vdW-DF2": 0.41, "RPBE": 0.88, "ωB97M-V": 0.39}], "agreement": {"margin": 0.03, "all methods but CCSD(T) on a cluster and RPBE": {"on_each_member's_sign": {"agree": 2, "disagree": 0}, "on_each_pair's_order": {"agree": 1, "disagree": 0}}, "all methods": {"on_each_member's_sign": {"agree": 2, "disagree": 0}, "on_each_pair's_order": {"agree": 1, "disagree": 0}}, "HSE06-D3(BJ) against r²SCAN+rVV10": {"on_each_member's_sign": {"agree": 2, "disagree": 0}, "on_each_pair's_order": {"agree": 1, "disagree": 0}, "mean_difference": 0.165, "mean_absolute_difference_as_percent_of_the_mean_size": 34.4, "mean_absolute_difference_in_changes_between_members_as_percent_of_their_mean_size": 10.7}, "rev-vdW-DF2 against r²SCAN+rVV10": {"on_each_member's_sign": {"agree": 2, "disagree": 0}, "on_each_pair's_order": {"agree": 1, "disagree": 0}, "mean_difference": 0.095, "mean_absolute_difference_as_percent_of_the_mean_size": 19.8, "mean_absolute_difference_in_changes_between_members_as_percent_of_their_mean_size": 17.9}, "ωB97M-V against r²SCAN+rVV10": {"on_each_member's_sign": {"agree": 2, "disagree": 0}, "on_each_pair's_order": {"agree": 1, "disagree": 0}, "mean_difference": 0.07, "mean_absolute_difference_as_percent_of_the_mean_size": 14.6, "mean_absolute_difference_in_changes_between_members_as_percent_of_their_mean_size": 14.3}, "CCSD(T) on a cluster against r²SCAN+rVV10": {"on_each_member's_sign": {"agree": 2, "disagree": 0}, "on_each_pair's_order": {"agree": 1, "disagree": 0}, "mean_difference": 0.19, "mean_absolute_difference_as_percent_of_the_mean_size": 39.6, "mean_absolute_difference_in_changes_between_members_as_percent_of_their_mean_size": 0.0}, "RPBE against r²SCAN+rVV10": {"on_each_member's_sign": {"agree": 2, "disagree": 0}, "on_each_pair's_order": {"agree": 1, "disagree": 0}, "mean_difference": 0.48, "mean_absolute_difference_as_percent_of_the_mean_size": 100.0, "mean_absolute_difference_in_changes_between_members_as_percent_of_their_mean_size": 42.9}}}, {"quantity": "the largest rise on the whole way from the reactants to the products, any desorption included, in eV", "methods_and_checks": ["Plane-wave PAW DFT on slabs in the DFT code, with no zero-point terms. A learned potential proposed the structures, r²SCAN+rVV10 converged them, and any other method is a single point on those. Where 17 saddles from the same search were set against experiments, mostly for small molecules on silicon and metals, r²SCAN+rVV10's energy from the gas was off by 0.38 eV on average (70% of their mean size), and too low in 16. Against seven measured activation energies of eliminations from silanes, halodisilanes and germanes in the gas, r²SCAN+rVV10 with zero-point terms was off by 0.18 eV on average (8%), and missed our mark on the changes between like reactions (0.28 eV off, or about 100% of their mean size). On those molecules ωB97M-V (7%) and CCSD(T) (5%) met our marks. The highest step of one atom's removal didn't predict the measured activation energies of eight whole etches of Si and SiO₂, and missed our mark. Three of those, all by halogens or their atoms, had a stage for which no path to a stable product was found, and the other five were off by 0.8 eV on average (about 80%). RPBE has no dispersion term, so can put a state that dispersion binds, as it does a large adsorbed molecule, far too high. The methods' agreement is therefore also counted without it. A value “on a cluster” is a hybrid's on the slab, corrected to the named method on a cluster that is cut from it, and so isn't independent of that hybrid's."], "members": [{"member": "0, (*O)₂SiF₂, bond to *O (a back bond)", "note": "Its own record lists a doubt. It includes the relay's own desorption. In r²SCAN+rVV10 its surface after the step lies 0.16 eV above the lowest product found, so a better way to the gas may need up to that much less.", "r²SCAN+rVV10": 0.99, "CCSD(T) on a cluster": 0.82, "HSE06-D3(BJ)": 0.9, "rev-vdW-DF2": 0.93, "RPBE": 1.04, "ωB97M-V": 0.83}, {"member": "1, (*O)SiF₃, bond to *O (a back bond)", "note": "Its own record lists a doubt. It includes the relay's own desorption.", "r²SCAN+rVV10": 1.27, "CCSD(T) on a cluster": 1.07, "HSE06-D3(BJ)": 1.23, "rev-vdW-DF2": 1.09, "RPBE": 0.88, "ωB97M-V": 1.13}], "agreement": {"margin": 0.03, "all methods but CCSD(T) on a cluster and RPBE": {"on_each_member's_sign": {"agree": 2, "disagree": 0}, "on_each_pair's_order": {"agree": 1, "disagree": 0}}, "all methods": {"on_each_member's_sign": {"agree": 2, "disagree": 0}, "on_each_pair's_order": {"agree": 0, "disagree": 1}}, "HSE06-D3(BJ) against r²SCAN+rVV10": {"on_each_member's_sign": {"agree": 2, "disagree": 0}, "on_each_pair's_order": {"agree": 1, "disagree": 0}, "mean_difference": -0.065, "mean_absolute_difference_as_percent_of_the_mean_size": 5.8, "mean_absolute_difference_in_changes_between_members_as_percent_of_their_mean_size": 17.9}, "rev-vdW-DF2 against r²SCAN+rVV10": {"on_each_member's_sign": {"agree": 2, "disagree": 0}, "on_each_pair's_order": {"agree": 1, "disagree": 0}, "mean_difference": -0.12, "mean_absolute_difference_as_percent_of_the_mean_size": 10.6, "mean_absolute_difference_in_changes_between_members_as_percent_of_their_mean_size": 42.9}, "ωB97M-V against r²SCAN+rVV10": {"on_each_member's_sign": {"agree": 2, "disagree": 0}, "on_each_pair's_order": {"agree": 1, "disagree": 0}, "mean_difference": -0.15, "mean_absolute_difference_as_percent_of_the_mean_size": 13.3, "mean_absolute_difference_in_changes_between_members_as_percent_of_their_mean_size": 7.1}, "CCSD(T) on a cluster against r²SCAN+rVV10": {"on_each_member's_sign": {"agree": 2, "disagree": 0}, "on_each_pair's_order": {"agree": 1, "disagree": 0}, "mean_difference": -0.185, "mean_absolute_difference_as_percent_of_the_mean_size": 16.4, "mean_absolute_difference_in_changes_between_members_as_percent_of_their_mean_size": 10.7}, "RPBE against r²SCAN+rVV10": {"on_each_member's_sign": {"agree": 2, "disagree": 0}, "on_each_pair's_order": {"agree": 0, "disagree": 1}, "mean_difference": -0.17, "mean_absolute_difference_as_percent_of_the_mean_size": 19.5, "mean_absolute_difference_in_changes_between_members_as_percent_of_their_mean_size": 157.1}}}, {"quantity": "the saddle's energy from the gas, in eV", "methods_and_checks": ["Plane-wave PAW DFT on slabs in the DFT code, with no zero-point terms. A learned potential proposed the structures, r²SCAN+rVV10 converged them, and any other method is a single point on those. Where 17 saddles from the same search were set against experiments, mostly for small molecules on silicon and metals, r²SCAN+rVV10's energy from the gas was off by 0.38 eV on average (70% of their mean size), and too low in 16. Against seven measured activation energies of eliminations from silanes, halodisilanes and germanes in the gas, r²SCAN+rVV10 with zero-point terms was off by 0.18 eV on average (8%), and missed our mark on the changes between like reactions (0.28 eV off, or about 100% of their mean size). On those molecules ωB97M-V (7%) and CCSD(T) (5%) met our marks. The highest step of one atom's removal didn't predict the measured activation energies of eight whole etches of Si and SiO₂, and missed our mark. Three of those, all by halogens or their atoms, had a stage for which no path to a stable product was found, and the other five were off by 0.8 eV on average (about 80%). RPBE has no dispersion term, so can put a state that dispersion binds, as it does a large adsorbed molecule, far too high. The methods' agreement is therefore also counted without it. A value “on a cluster” is a hybrid's on the slab, corrected to the named method on a cluster that is cut from it, and so isn't independent of that hybrid's."], "members": [{"member": "0, (*O)₂SiF₂, bond to *O (a back bond)", "note": "Its own record lists a doubt.", "r²SCAN+rVV10": -0.67, "CCSD(T) on a cluster": -0.32, "HSE06-D3(BJ)": -0.44, "rev-vdW-DF2": -0.48, "RPBE": 0.39, "ωB97M-V": -0.45}, {"member": "1, (*O)SiF₃, bond to *O (a back bond)", "note": "Its own record lists a doubt.", "r²SCAN+rVV10": -1.05, "CCSD(T) on a cluster": -0.62, "HSE06-D3(BJ)": -0.79, "rev-vdW-DF2": -0.87, "RPBE": 0.11, "ωB97M-V": -0.82}], "agreement": {"margin": 0.03, "all methods but CCSD(T) on a cluster and RPBE": {"on_each_member's_sign": {"agree": 2, "disagree": 0}, "on_each_pair's_order": {"agree": 1, "disagree": 0}}, "all methods": {"on_each_member's_sign": {"agree": 0, "disagree": 2}, "on_each_pair's_order": {"agree": 1, "disagree": 0}}, "HSE06-D3(BJ) against r²SCAN+rVV10": {"on_each_member's_sign": {"agree": 2, "disagree": 0}, "on_each_pair's_order": {"agree": 1, "disagree": 0}, "mean_difference": 0.245, "mean_absolute_difference_as_percent_of_the_mean_size": 28.5, "mean_absolute_difference_in_changes_between_members_as_percent_of_their_mean_size": 7.9}, "rev-vdW-DF2 against r²SCAN+rVV10": {"on_each_member's_sign": {"agree": 2, "disagree": 0}, "on_each_pair's_order": {"agree": 1, "disagree": 0}, "mean_difference": 0.185, "mean_absolute_difference_as_percent_of_the_mean_size": 21.5, "mean_absolute_difference_in_changes_between_members_as_percent_of_their_mean_size": 2.6}, "ωB97M-V against r²SCAN+rVV10": {"on_each_member's_sign": {"agree": 2, "disagree": 0}, "on_each_pair's_order": {"agree": 1, "disagree": 0}, "mean_difference": 0.225, "mean_absolute_difference_as_percent_of_the_mean_size": 26.2, "mean_absolute_difference_in_changes_between_members_as_percent_of_their_mean_size": 2.6}, "CCSD(T) on a cluster against r²SCAN+rVV10": {"on_each_member's_sign": {"agree": 2, "disagree": 0}, "on_each_pair's_order": {"agree": 1, "disagree": 0}, "mean_difference": 0.39, "mean_absolute_difference_as_percent_of_the_mean_size": 45.3, "mean_absolute_difference_in_changes_between_members_as_percent_of_their_mean_size": 21.1}, "RPBE against r²SCAN+rVV10": {"on_each_member's_sign": {"agree": 0, "disagree": 2}, "on_each_pair's_order": {"agree": 1, "disagree": 0}, "mean_difference": 1.11, "mean_absolute_difference_as_percent_of_the_mean_size": 129.1, "mean_absolute_difference_in_changes_between_members_as_percent_of_their_mean_size": 26.3}}}, {"quantity": "the adsorption energy, in eV", "methods_and_checks": ["Plane-wave PAW DFT on slabs in the DFT code, with no zero-point terms. A learned potential proposed the structures, r²SCAN+rVV10 converged them, and any other method is a single point on those. Where 17 saddles from the same search were set against experiments, mostly for small molecules on silicon and metals, r²SCAN+rVV10's energy from the gas was off by 0.38 eV on average (70% of their mean size), and too low in 16. Against seven measured activation energies of eliminations from silanes, halodisilanes and germanes in the gas, r²SCAN+rVV10 with zero-point terms was off by 0.18 eV on average (8%), and missed our mark on the changes between like reactions (0.28 eV off, or about 100% of their mean size). On those molecules ωB97M-V (7%) and CCSD(T) (5%) met our marks. The highest step of one atom's removal didn't predict the measured activation energies of eight whole etches of Si and SiO₂, and missed our mark. Three of those, all by halogens or their atoms, had a stage for which no path to a stable product was found, and the other five were off by 0.8 eV on average (about 80%). RPBE has no dispersion term, so can put a state that dispersion binds, as it does a large adsorbed molecule, far too high. The methods' agreement is therefore also counted without it. A value “on a cluster” is a hybrid's on the slab, corrected to the named method on a cluster that is cut from it, and so isn't independent of that hybrid's."], "members": [{"member": "0, (*O)₂SiF₂, bond to *O (a back bond)", "note": "Its own record lists a doubt.", "r²SCAN+rVV10": -1.29, "CCSD(T) on a cluster": -1.13, "HSE06-D3(BJ)": -1.21, "rev-vdW-DF2": -1.22, "RPBE": -0.65, "ωB97M-V": -1.16}, {"member": "1, (*O)SiF₃, bond to *O (a back bond)", "note": "Its own record lists a doubt.", "r²SCAN+rVV10": -1.4, "CCSD(T) on a cluster": -1.15, "HSE06-D3(BJ)": -1.31, "rev-vdW-DF2": -1.28, "RPBE": -0.77, "ωB97M-V": -1.21}], "agreement": {"margin": 0.03, "all methods but CCSD(T) on a cluster and RPBE": {"on_each_member's_sign": {"agree": 2, "disagree": 0}, "on_each_pair's_order": {"agree": 1, "disagree": 0}}, "all methods": {"on_each_member's_sign": {"agree": 2, "disagree": 0}, "on_each_pair's_order": {"agree": 0, "disagree": 0, "too_close_to_tell": 1}}, "HSE06-D3(BJ) against r²SCAN+rVV10": {"on_each_member's_sign": {"agree": 2, "disagree": 0}, "on_each_pair's_order": {"agree": 1, "disagree": 0}, "mean_difference": 0.085, "mean_absolute_difference_as_percent_of_the_mean_size": 6.3, "mean_absolute_difference_in_changes_between_members_as_percent_of_their_mean_size": 9.1}, "rev-vdW-DF2 against r²SCAN+rVV10": {"on_each_member's_sign": {"agree": 2, "disagree": 0}, "on_each_pair's_order": {"agree": 1, "disagree": 0}, "mean_difference": 0.095, "mean_absolute_difference_as_percent_of_the_mean_size": 7.1, "mean_absolute_difference_in_changes_between_members_as_percent_of_their_mean_size": 45.5}, "ωB97M-V against r²SCAN+rVV10": {"on_each_member's_sign": {"agree": 2, "disagree": 0}, "on_each_pair's_order": {"agree": 1, "disagree": 0}, "mean_difference": 0.16, "mean_absolute_difference_as_percent_of_the_mean_size": 11.9, "mean_absolute_difference_in_changes_between_members_as_percent_of_their_mean_size": 54.5}, "CCSD(T) on a cluster against r²SCAN+rVV10": {"on_each_member's_sign": {"agree": 2, "disagree": 0}, "on_each_pair's_order": {"agree": 0, "disagree": 0, "too_close_to_tell": 1}, "mean_difference": 0.205, "mean_absolute_difference_as_percent_of_the_mean_size": 15.2, "mean_absolute_difference_in_changes_between_members_as_percent_of_their_mean_size": 81.8}, "RPBE against r²SCAN+rVV10": {"on_each_member's_sign": {"agree": 2, "disagree": 0}, "on_each_pair's_order": {"agree": 1, "disagree": 0}, "mean_difference": 0.635, "mean_absolute_difference_as_percent_of_the_mean_size": 47.2, "mean_absolute_difference_in_changes_between_members_as_percent_of_their_mean_size": 9.1}}}, {"quantity": "the reaction energy, in eV", "methods_and_checks": ["Plane-wave PAW DFT on slabs in the DFT code, with no zero-point terms. A learned potential proposed the structures, r²SCAN+rVV10 converged them, and any other method is a single point on those. Where 17 saddles from the same search were set against experiments, mostly for small molecules on silicon and metals, r²SCAN+rVV10's energy from the gas was off by 0.38 eV on average (70% of their mean size), and too low in 16. Against seven measured activation energies of eliminations from silanes, halodisilanes and germanes in the gas, r²SCAN+rVV10 with zero-point terms was off by 0.18 eV on average (8%), and missed our mark on the changes between like reactions (0.28 eV off, or about 100% of their mean size). On those molecules ωB97M-V (7%) and CCSD(T) (5%) met our marks. The highest step of one atom's removal didn't predict the measured activation energies of eight whole etches of Si and SiO₂, and missed our mark. Three of those, all by halogens or their atoms, had a stage for which no path to a stable product was found, and the other five were off by 0.8 eV on average (about 80%). RPBE has no dispersion term, so can put a state that dispersion binds, as it does a large adsorbed molecule, far too high. The methods' agreement is therefore also counted without it. A value “on a cluster” is a hybrid's on the slab, corrected to the named method on a cluster that is cut from it, and so isn't independent of that hybrid's."], "members": [{"member": "0, (*O)₂SiF₂, bond to *O (a back bond)", "note": "Its own record lists a doubt. It's to the lowest product found, which is at another bond or site than the path. The path's own is -0.37 eV in r²SCAN+rVV10.", "r²SCAN+rVV10": -0.53, "CCSD(T) on a cluster": -0.45, "HSE06-D3(BJ)": -0.48, "rev-vdW-DF2": -0.53, "RPBE": -0.57, "ωB97M-V": -0.48}, {"member": "1, (*O)SiF₃, bond to *O (a back bond)", "note": "Its own record lists a doubt.", "r²SCAN+rVV10": -0.12, "CCSD(T) on a cluster": -0.08, "HSE06-D3(BJ)": -0.08, "rev-vdW-DF2": -0.19, "RPBE": -0.49, "ωB97M-V": -0.08}], "agreement": {"margin": 0.03, "all methods but CCSD(T) on a cluster and RPBE": {"on_each_member's_sign": {"agree": 2, "disagree": 0}, "on_each_pair's_order": {"agree": 1, "disagree": 0}}, "all methods": {"on_each_member's_sign": {"agree": 2, "disagree": 0}, "on_each_pair's_order": {"agree": 1, "disagree": 0}}, "HSE06-D3(BJ) against r²SCAN+rVV10": {"on_each_member's_sign": {"agree": 2, "disagree": 0}, "on_each_pair's_order": {"agree": 1, "disagree": 0}, "mean_difference": 0.045, "mean_absolute_difference_as_percent_of_the_mean_size": 13.8, "mean_absolute_difference_in_changes_between_members_as_percent_of_their_mean_size": 2.4}, "rev-vdW-DF2 against r²SCAN+rVV10": {"on_each_member's_sign": {"agree": 2, "disagree": 0}, "on_each_pair's_order": {"agree": 1, "disagree": 0}, "mean_difference": -0.035, "mean_absolute_difference_as_percent_of_the_mean_size": 10.8, "mean_absolute_difference_in_changes_between_members_as_percent_of_their_mean_size": 17.1}, "ωB97M-V against r²SCAN+rVV10": {"on_each_member's_sign": {"agree": 2, "disagree": 0}, "on_each_pair's_order": {"agree": 1, "disagree": 0}, "mean_difference": 0.045, "mean_absolute_difference_as_percent_of_the_mean_size": 13.8, "mean_absolute_difference_in_changes_between_members_as_percent_of_their_mean_size": 2.4}, "CCSD(T) on a cluster against r²SCAN+rVV10": {"on_each_member's_sign": {"agree": 2, "disagree": 0}, "on_each_pair's_order": {"agree": 1, "disagree": 0}, "mean_difference": 0.06, "mean_absolute_difference_as_percent_of_the_mean_size": 18.5, "mean_absolute_difference_in_changes_between_members_as_percent_of_their_mean_size": 9.8}, "RPBE against r²SCAN+rVV10": {"on_each_member's_sign": {"agree": 2, "disagree": 0}, "on_each_pair's_order": {"agree": 1, "disagree": 0}, "mean_difference": -0.205, "mean_absolute_difference_as_percent_of_the_mean_size": 63.1, "mean_absolute_difference_in_changes_between_members_as_percent_of_their_mean_size": 80.5}}}]}